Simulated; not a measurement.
{"subject": "InSb with Be on 3.12% of the In sites (4.5×10²⁰ cm⁻³)", "series": ["Dopants on 3.12% of the In sites of InSb (4.5×10²⁰ cm⁻³)", "Be on In in InSb"], "host": {"name": "InSb", "space_group": "F-43m", "conventional_vectors_ang": {"a": [6.521, 0.0, 0.0], "b": [0.0, 6.521, 0.0], "c": [0.0, 0.0, 6.521]}, "about": "Its lattice was relaxed beforehand in our DFT code, with r²SCAN+rVV10.", "conduction_edge_at": "Γ", "valence_edge_at": "Γ"}, "cell": {"about": "One neutral dopant in a periodic cell with the undoped lattice, so the dopants form an ordered array, all of them substitutional, with no pairs, clusters or compensating defects. It doesn't show whether so much can be dissolved, or how much of it would be active in a real sample. In particular, one neutral dopant can't form a negative DX centre by taking another's electron.", "formula": "In31Sb32Be", "nearest_dopants_apart_ang": 13.0, "vectors_ang": [[13.041, 0.0, 0.0], [0.0, 13.041, 0.0], [0.0, 0.0, 13.041]]}, "structure": {"method": "r²SCAN in VASP 6.6.1 (our patched build), on a k-mesh of 3×3×3, through Γ, with our own optimiser. PBEsol first relaxed 6 starts with no symmetry in a cell of 64 atoms: the dopant on its site, with its neighbours moved out or in, with a bond broken in either of two ways, and shaken. r²SCAN then relaxed the lowest few there, each with the symmetry that it nearly had, and the best once more with no symmetry and a bond stretched. A form with less symmetry is taken only if it's lower by about 0.03 eV. In r²SCAN, a dopant whose valence differs from the replaced atom's began with a moment, and unless one is given lost it, or was lower without it. A hybrid's own relaxation, which wasn't run, might trap a carrier that this leaves free.", "site": "In site, beside 4 Sb", "point_group": "-43m", "keeps_the_site's_symmetry": true, "dopant's_move_ang": 0.0, "bonds_ang": ["Sb 2.515", "Sb 2.515", "Sb 2.515", "Sb 2.515"], "the_replaced_atom's_bonds_ang": ["Sb 2.824", "Sb 2.824", "Sb 2.824", "Sb 2.824"], "atoms_near_the_dopant_ang": ["Be 0.000 0.000 0.000", "Sb -1.452 1.452 -1.452", "Sb -1.452 -1.452 1.452", "Sb 1.452 1.452 1.452", "Sb 1.452 -1.452 -1.452"]}, "lattice_strain": {"method": "r²SCAN in VASP 6.6.1 (our patched build): the doped cell's stress, less the undoped cell's and corrected for the plane waves' cutoff and the forces left on its atoms, over the host's stiffness. This is the strain that would free the cell, to first order, averaged over the dopant's orientations. It includes the free carriers' own effect. The bands below are at the undoped lattice, and the gap's further change is the undoped host's under this strain, in r²SCAN.", "known_error": "Against measured lattices, for 17 dopants in Si, Ge, diamond, GaAs, GaSb and two oxides, the median error in the strain over the dopants' density was 0.25 Å³, or 9%, with every sign right, which passed our check. In those oxides, Nb's in SrTiO₃ was 1% too large, and Sn's in In₂O₃ 37% too small. It has no layered host.", "mean_linear_strain_percent": -0.47, "linear_strain_over_the_dopants'_density_ang3": -10.42, "gap's_further_change_eV": 0.086}, "bands": {"method": "Each method is a self-consistent run in VASP 6.6.1 (our patched build) on the structure above, with a Gaussian smearing of 0.08 eV and no spin–orbit coupling. Our own script unfolds its orbitals by projecting them on the host's Bloch states. A doped cell's band edge is where most of the weight of the host's edge state has gone, so the dopant's own states may lie in the gap beyond it. Where the dopant splits degenerate states, an edge or valley is the mean of those that fold onto one k-point of the cell. Changes are from the same cell with no dopant, and an edge's own shift is against the mean potential at the cores of the host's atoms beyond the dopant's neighbours. A share on an atom is that of the weight within all the atoms' spheres. Carriers count as free where over half of their orbital (or 35%, if that gives a whole number of them) lies on the host's few states nearest the edge, or nearly all on its nearest dozen, and the edge itself holds some. Two filled orbitals that share one such state evenly count as one. The plane waves reach 330 eV, with the PAW files Be_GW, In_d_GW and Sb_GW. The undoped host's Fermi surface for that many carriers comes from fine k-meshes of its primitive cell, in the same method, at 0 K, and gives the rigid bands' values. The unfolded band's shift and slope at 4 pairs of k-points then give the values with the dopant, and those with the same carriers in a uniform background in its place. Those points lie away from the array's Bragg planes, on HSE06's surface for the nearest of 0.5, 1, 2 or 3 carriers in the cell. An ordered array also slows an orbital just by mixing in the host's states that it folds nearby, as a random alloy wouldn't. So the slope is divided by that which the same mixture of up to 14 of the nearest would have in the rigid bands. The Fermi level and the edges keep the array's repulsion between those states, except among nearly level ones, whose mean is taken. The optical mass is ne²/ε₀ωp², with ωp unscreened, so a measured plasma edge lies lower by about √ε∞. It has no enhancement by phonons. None of these functionals has the carriers' dynamical screening, which narrows a real doped crystal's gap, and only the hybrid has part of their exchange. The absorption edge is the lowest vertical transition that the carriers don't block, whether or not it's allowed, with no excitons or band tails. The band that holds no carriers is taken to shift as its edge does. The array folds host states near the valence edge onto each other, and the dopant's self-consistent potential mixes them. The scattering potential is the root-mean-square matrix element between those that first become nearly level, about 0.25 eV from the edge and 0.48 Å⁻¹ apart, times the cell's volume. Where a second band is nearly level at the same wavevector, the mean includes the element with it too, which may be zero by symmetry. In the Born approximation the rate of scattering between them goes as its square. It isn't a mobility, and says nothing of scattering between other states. It's left out where the dopant mixes them strongly with further levels.", "known_error": "The masses missed our check against measured plasma energies: for 10 pairs of host and dopant, HSE06's median error was 32%, and the meta-GGAs' 19 to 34%. In HSE06, Mo in In₂O₃ got no mass, and counts as a miss. P in Ge was within 1%, Sn in In₂O₃ about 10% too light, C in GaAs 45% too heavy, and Nb in SrTiO₃ 65% too light. Two labs' masses for Al in ZnO themselves differ by a factor of 1.8. The rise of the absorption edge, or of the Fermi level over the valence edge, missed our check: for 10 donors in oxides and GaN, HSE06's was always above the measured one, by a median of 0.24 eV, or 82%, and the meta-GGAs' by 0.23 to 0.29 eV. It had the right order in 39 of the 41 pairs of one lab's samples that differ by over 0.05 eV. The gap's narrowing by carriers missed our check: for Si in β-Ga₂O₃ and Zn in GaAs, HSE06 gave only about 12% of that inferred from measurements, and the meta-GGAs about 5%. In our tests on F in ZnO and Al in Si, a cutoff of 620 eV with finer grids moved the meta-GGAs' change of gap, Fermi level and mass by at most 1%. For Al in 54 atoms of Si, a finer k-mesh moved HSE06's by 3%, 1% and under 1%. The array's shape matters. For 147 dopants in two shapes of cell, scaled to one concentration, r²SCAN's change of gap differed by a median of 0.012 eV (28% of it), and for one in ten by over 0.04 eV, or more than its own size. Between two shapes of cell, for 120 donors and acceptors in r²SCAN, the dopant's effect on the Fermi level differed by a median of 0.006 eV (2% of its depth), and for one in ten by over 0.04 eV (9%). Its effect on the mass differed by under 4% of the mass for nine in ten. ", "HSE06, a screened hybrid": {"k_mesh": "2×2×2, shifted off Γ", "spin": "It was run without spin.", "outcome": "Each dopant gives 1 free hole to the host's valence band, or 4.5×10²⁰ cm⁻³.", "undoped_gap_eV": 0.317, "gap_change_eV": 0.011, "conduction_edge": {"shift_eV": 0.057, "weight_kept_percent": 99, "on_the_dopant_percent": 1.0}, "valence_edge": {"shift_eV": 0.046, "weight_kept_percent": 98, "on_the_dopant_percent": 0.3}, "free_holes": {"with_the_dopant": {"fermi_level_below_the_valence_edge_eV": 0.2, "fermi_level_below_the_conduction_edge_eV": 0.528, "absorption_edge's_rise_eV": 0.392, "optical_mass_in_electron_masses": 0.368, "unscreened_plasma_energy_eV": 1.3}, "undoped_in_a_uniform_background": {"gap_change_eV": -0.012, "fermi_level_below_the_valence_edge_eV": 0.205, "absorption_edge's_rise_eV": 0.375, "optical_mass_in_electron_masses": 0.362, "unscreened_plasma_energy_eV": 1.31}, "undoped_with_rigid_bands": {"fermi_level_below_the_valence_edge_eV": 0.203, "absorption_edge's_rise_eV": 0.385, "optical_mass_in_electron_masses": 0.362, "unscreened_plasma_energy_eV": 1.31, "states_at_the_fermi_level_per_eV_cm3": 3.5e+21}}, "band_at_the_fermi_surface": {"slope_over_the_undoped_band's": 0.98, "at_each_pair_of_k_points": [0.99, 0.99, 0.98, 0.98], "with_only_the_seven_nearest_put_down_to_the_array": 0.98, "with_the_array's_own_slowing": 0.98, "weight_kept_percent": 98, "on_the_dopant_percent": 0.4, "on_the_replaced_atom_when_undoped_percent": 0.6}, "scattering_potential_for_holes_eV_ang3": 44.0}, "r²SCAN, a meta-GGA": {"k_mesh": "6×6×6, shifted off Γ", "spin": "It was run without spin.", "outcome": "Each dopant gives 1 free hole to the host's valence band, or 4.5×10²⁰ cm⁻³.", "gap_change_eV": 0.031, "conduction_edge": {"shift_eV": 0.058, "weight_kept_percent": 99, "on_the_dopant_percent": 0.9}, "valence_edge": {"shift_eV": 0.027, "weight_kept_percent": 98, "on_the_dopant_percent": 0.3}, "free_holes": {"with_the_dopant": {"fermi_level_below_the_valence_edge_eV": 0.193, "fermi_level_below_the_conduction_edge_eV": 0.33, "absorption_edge's_rise_eV": 0.41, "optical_mass_in_electron_masses": 0.376, "unscreened_plasma_energy_eV": 1.29}, "undoped_in_a_uniform_background": {"gap_change_eV": 0.004, "fermi_level_below_the_valence_edge_eV": 0.199, "absorption_edge's_rise_eV": 0.388, "optical_mass_in_electron_masses": 0.369, "unscreened_plasma_energy_eV": 1.3}, "undoped_with_rigid_bands": {"fermi_level_below_the_valence_edge_eV": 0.2, "absorption_edge's_rise_eV": 0.385, "optical_mass_in_electron_masses": 0.367, "unscreened_plasma_energy_eV": 1.3, "states_at_the_fermi_level_per_eV_cm3": 3.6e+21}, "rigid_bands'_change_with_spin_orbit_coupling": {"fermi_level's_depth_eV": 0.161, "optical_mass_percent": 26}}, "band_at_the_fermi_surface": {"slope_over_the_undoped_band's": 0.98, "at_each_pair_of_k_points": [0.98, 0.98, 0.98, 0.98], "with_only_the_seven_nearest_put_down_to_the_array": 0.98, "with_the_array's_own_slowing": 0.97, "weight_kept_percent": 98, "on_the_dopant_percent": 0.4, "on_the_replaced_atom_when_undoped_percent": 0.7}, "scattering_potential_for_holes_eV_ang3": 42.0}, "TASK, a meta-GGA made for band gaps": {"k_mesh": "6×6×6, shifted off Γ", "spin": "It was run without spin.", "outcome": "Each dopant gives 1 free hole to the host's valence band, or 4.5×10²⁰ cm⁻³.", "gap_change_eV": 0.033, "conduction_edge": {"shift_eV": 0.064, "weight_kept_percent": 99, "on_the_dopant_percent": 1.1}, "valence_edge": {"shift_eV": 0.031, "weight_kept_percent": 98, "on_the_dopant_percent": 0.2}, "free_holes": {"with_the_dopant": {"fermi_level_below_the_valence_edge_eV": 0.204, "absorption_edge's_rise_eV": 0.42, "optical_mass_in_electron_masses": 0.364, "unscreened_plasma_energy_eV": 1.31}, "undoped_in_a_uniform_background": {"gap_change_eV": 0.003, "fermi_level_below_the_valence_edge_eV": 0.21, "absorption_edge's_rise_eV": 0.396, "optical_mass_in_electron_masses": 0.357, "unscreened_plasma_energy_eV": 1.32}, "undoped_with_rigid_bands": {"fermi_level_below_the_valence_edge_eV": 0.21, "absorption_edge's_rise_eV": 0.393, "optical_mass_in_electron_masses": 0.355, "unscreened_plasma_energy_eV": 1.32, "states_at_the_fermi_level_per_eV_cm3": 3.4e+21}}, "band_at_the_fermi_surface": {"slope_over_the_undoped_band's": 0.98, "at_each_pair_of_k_points": [0.98, 0.98, 0.98, 0.98], "with_only_the_seven_nearest_put_down_to_the_array": 0.98, "with_the_array's_own_slowing": 0.97, "weight_kept_percent": 98, "on_the_dopant_percent": 0.3, "on_the_replaced_atom_when_undoped_percent": 0.6}, "scattering_potential_for_holes_eV_ang3": 44.0}, "LAK, a meta-GGA made for gaps and bonding": {"k_mesh": "6×6×6, shifted off Γ", "spin": "It was run without spin.", "outcome": "Each dopant gives 1 free hole to the host's valence band, or 4.5×10²⁰ cm⁻³.", "gap_change_eV": 0.014, "conduction_edge": {"shift_eV": 0.047, "weight_kept_percent": 100, "on_the_dopant_percent": 1.0}, "valence_edge": {"shift_eV": 0.033, "weight_kept_percent": 98, "on_the_dopant_percent": 0.3}, "free_holes": {"with_the_dopant": {"fermi_level_below_the_valence_edge_eV": 0.193, "absorption_edge's_rise_eV": 0.382, "optical_mass_in_electron_masses": 0.38, "unscreened_plasma_energy_eV": 1.28}, "undoped_in_a_uniform_background": {"gap_change_eV": -0.002, "fermi_level_below_the_valence_edge_eV": 0.198, "absorption_edge's_rise_eV": 0.371, "optical_mass_in_electron_masses": 0.373, "unscreened_plasma_energy_eV": 1.29}, "undoped_with_rigid_bands": {"fermi_level_below_the_valence_edge_eV": 0.198, "absorption_edge's_rise_eV": 0.373, "optical_mass_in_electron_masses": 0.372, "unscreened_plasma_energy_eV": 1.29, "states_at_the_fermi_level_per_eV_cm3": 3.6e+21}}, "band_at_the_fermi_surface": {"slope_over_the_undoped_band's": 0.98, "at_each_pair_of_k_points": [0.98, 0.98, 0.98, 0.98], "with_only_the_seven_nearest_put_down_to_the_array": 0.98, "with_the_array's_own_slowing": 0.98, "weight_kept_percent": 98, "on_the_dopant_percent": 0.4, "on_the_replaced_atom_when_undoped_percent": 0.7}, "scattering_potential_for_holes_eV_ang3": 43.0}}, "run_times": ["PBEsol relaxation of a doped cell in VASP, 6 runs (64 atoms): 390 to 708 s each on 8 vCPUs (AMD EPYC).", "r²SCAN relaxation of a doped cell in VASP, 2 runs (64 atoms): 564 to 3,922 s each on 32 vCPUs (AMD EPYC, Intel Xeon).", "r²SCAN bands of the doped cell in VASP (64 atoms): 1,345 s on 32 vCPUs (AMD EPYC).", "r²SCAN stress of the doped cell in VASP (64 atoms): 1,265 s on 32 vCPUs (AMD EPYC).", "r²SCAN stress of the undoped cell in VASP (64 atoms): 1,483 s on 32 vCPUs (AMD EPYC).", "r²SCAN bands of the undoped cell in VASP (64 atoms): 2,203 s on 32 vCPUs (AMD EPYC).", "r²SCAN bands of the undoped cell with carriers in a uniform background in VASP (64 atoms): 1,613 s on 32 vCPUs (AMD EPYC).", "TASK bands of the doped cell in VASP (64 atoms): 1,353 s on 32 vCPUs (AMD EPYC).", "TASK bands of the undoped cell in VASP (64 atoms): 927 s on 32 vCPUs (AMD EPYC).", "TASK bands of the undoped cell with carriers in a uniform background in VASP (64 atoms): 1,600 s on 32 vCPUs (AMD EPYC).", "LAK bands of the doped cell in VASP (64 atoms): 1,424 s on 32 vCPUs (AMD EPYC).", "LAK bands of the undoped cell in VASP (64 atoms): 1,422 s on 32 vCPUs (AMD EPYC).", "LAK bands of the undoped cell with carriers in a uniform background in VASP (64 atoms): 1,605 s on 32 vCPUs (Intel Xeon).", "HSE06 bands of the doped cell in VASP (64 atoms): 9,405 s on 32 vCPUs (AMD EPYC).", "HSE06 bands of the undoped cell in VASP (64 atoms): 7,993 s on 32 vCPUs (AMD EPYC).", "HSE06 bands of the undoped cell with carriers in a uniform background in VASP (64 atoms): 7,821 s on 32 vCPUs (AMD EPYC)."]}